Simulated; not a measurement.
{"subject": "Segregation of W in place of Al to the Σ3 (112)[1-10] symmetric tilt boundary of NiAl (CsCl type)", "series": ["Guests in place of Al at the Σ3 (112)[1-10] symmetric tilt boundary of NiAl (CsCl type), in which the guest changes", "W in place of Al at the grain boundaries of NiAl (CsCl type), in which the boundary changes"], "method": "Plane-wave PAW r²SCAN, at a cutoff of 480 eV, with no spin–orbit coupling, zero-point energy or entropy. The periodic cell has 176 sites and one guest for every 0.80 nm² of the boundary, 9.5 Å from its images. Its size is fixed, and its second boundary, whose atoms are held, is 13.0 Å away. The learned potential PET-MAD proposed forms at the boundary from 33 starts. r²SCAN relaxed 4 of those forms, mostly the likeliest to be lowest. The perfect crystal, in a cell of 128 sites, was searched likewise. Throughout, the perfect crystal included, the guest replaces one Al atom. It may prefer another sort of site, which isn't compared here. A guest beside a vacancy wasn't tried, and a large one may lie lower there. Relaxations ran to 0.015 eV/Å, looser than the program's default, on 5 k-points with a Gaussian smearing of 0.25 eV. Each energy is a single point on 29 k-points, at a smearing of 0.15 eV, with a search for lower electronic states, extrapolated to no smearing. In those the program solves a few k-points and interpolates to the rest, which isn't its default, and the search's trials take a coarser mesh. The other cells' meshes are about as dense. The other methods are such single points on r²SCAN's lowest structures, scaled to their own volume of NiAl: PBEsol (360 eV, lengths × 0.9993) and RPBE (360 eV, lengths × 1.0186). Neighbours are an element's atoms up to 1.25 times as far as its nearest. A Bader charge is left out where the program warned that the basins are ill-defined. A segregation energy is a form's energy less that of the guest's lowest form in the perfect crystal, so a negative one means that the boundary binds it. Whether the guest would dissolve or precipitate isn't tested.", "known_errors": "In our tests on 6 cases in conducting compounds, twice the area moved the lowest segregation energy by 0.03 eV on average (3% of the mean size, and at most 0.05 eV), and the change in the work of separation by 0.02 eV on average (2% of the mean size, and at most 0.03 eV). Harder searches on other potentials found a form over 0.05 eV lower, in the bulk or at the boundary, in 1 of 20 random cases, and on the faces in 1 of 20. The wider cells were of NiAl, RuAl and TiN, the searches were in those, ZrN and TaN, and neither had a silicide or an antisite.", "lab_check": "Too few measurements could be compared to pass or fail our segregation energies in conducting compounds. Against the only one, a loosely measured free energy in NiAl, r²SCAN bound the guest too strongly, by 438% of the measured size.", "clean_boundary": {"method": "r²SCAN", "crystal": "CsCl type", "sigma": 3, "disorientation_deg": 60.0, "energy_J_m2": 0.427, "excess_volume_A": 0.12, "work_of_separation_J_m2": 3.9, "roomiest_hole_radius_A": 1.81, "roomiest_hole_radius_in_the_bulk_A": 1.6, "repeat_in_coincidence_cells": 1, "found_by": "A search of 1,011 trials on interatomic potentials, ranked by the learned PET-MAD, varied the grains' slide, the boundary's number of atoms and its repeat, at the crystal's composition. r²SCAN relaxed the lowest candidates, and this is the lowest of those that ended soundly, or the simplest that ties with it."}, "in_the_perfect_crystal": [{"form": "in place of Al", "r²SCAN": {"site_without_the_guest": {"neighbours": "8 Ni at a mean 2.48 Å and 6 Al at a mean 2.86 Å", "Voronoi_volume_A3": 11.7}, "guest_to_neighbours_A": {"Ni": [2.48, 2.48, 2.48, 2.48, 2.49, 2.49, 2.49, 2.49], "Al": [2.89, 2.89, 2.89, 2.89, 2.89, 2.89]}, "guest_Voronoi_volume_A3": 11.9, "largest_move_of_the_host_A": 0.02, "guest_Bader_charge_e": 0.4}}], "at_the_boundary": [{"form": "in place of Al, 1.3 Å from the plane", "such_places_per_nm2": 9.96, "r²SCAN": {"site_without_the_guest": {"neighbours": "7 Ni at a mean 2.48 Å and 6 Al at a mean 2.82 Å", "Voronoi_volume_A3": 12.1}, "guest_to_neighbours_A": {"Ni": [2.46, 2.49, 2.5, 2.5, 2.5, 2.53, 2.53], "Al": [2.56, 2.87, 2.87, 2.91, 2.91, 2.94]}, "guest_Voronoi_volume_A3": 12.4, "largest_move_of_the_host_A": 0.11, "guest_Bader_charge_e": -0.07, "segregation_energy_eV": -0.15}}, {"form": "in place of Al, 2.4 Å from the plane (the tightest site)", "such_places_per_nm2": 9.96, "r²SCAN": {"site_without_the_guest": {"neighbours": "8 Ni at a mean 2.48 Å and 6 Al at a mean 2.86 Å", "Voronoi_volume_A3": 11.7}, "guest_to_neighbours_A": {"Ni": [2.44, 2.44, 2.48, 2.49, 2.5, 2.51, 2.51, 2.51], "Al": [2.85, 2.85, 2.89, 2.91, 2.91, 2.91]}, "guest_Voronoi_volume_A3": 11.9, "largest_move_of_the_host_A": 0.05, "segregation_energy_eV": -0.09}}, {"form": "in place of Al, on the plane (the roomiest site)", "such_places_per_nm2": 4.98, "r²SCAN": {"site_without_the_guest": {"neighbours": "8 Ni at a mean 2.51 Å and 6 Al at a mean 2.91 Å", "Voronoi_volume_A3": 12.3}, "guest_to_neighbours_A": {"Ni": [2.45, 2.51, 2.52, 2.52, 2.53, 2.53, 2.53, 2.54], "Al": [2.87, 2.87, 2.87, 2.87, 2.97, 2.97]}, "guest_Voronoi_volume_A3": 12.4, "largest_move_of_the_host_A": 0.09, "guest_Bader_charge_e": 0.37, "segregation_energy_eV": -0.08}}, {"form": "in place of Al, 3.6 Å from the plane", "such_places_per_nm2": 9.96, "r²SCAN": {"site_without_the_guest": {"neighbours": "8 Ni at a mean 2.48 Å and 6 Al at a mean 2.86 Å", "Voronoi_volume_A3": 11.7}, "guest_to_neighbours_A": {"Ni": [2.45, 2.47, 2.48, 2.48, 2.48, 2.5, 2.5, 2.5], "Al": [2.84, 2.88, 2.88, 2.89, 2.89, 2.9]}, "guest_Voronoi_volume_A3": 11.8, "largest_move_of_the_host_A": 0.05, "segregation_energy_eV": -0.03}}], "lowest_form": {"segregation_energy_eV": {"r²SCAN": -0.15, "PBEsol": -0.13, "RPBE": -0.11}, "agreement": "The methods agree on the sign. In r²SCAN, PBEsol and RPBE the boundary binds the guest. They span 0.04 eV, or 27% of the largest."}, "cohesion": {"method": "The cell is parted at a weak cut, though not the weakest, by 13 Å of vacuum, with a dipole correction, and relaxed. The change in the work of separation is the guest's energy on the faces less that in its lowest form at the boundary (Rice and Wang's measure), so a positive one strengthens it and a negative one embrittles it. This is ideal brittle parting, with no plasticity, and it matters only as far as the guest gathers there. r²SCAN relaxed 2 of the potential's forms on the faces.", "lab_check": "Too few measurements could be compared to pass or fail our changes to cohesion in conducting compounds. r²SCAN had the right sign for 0 of 2 guests that mechanical tests find to strengthen NiAl's boundaries, or for 2 of 2 with the guest left where the cut finds it. No other compound was checked.", "with_the_guest_in_its_lowest_form_on_or_just_under_either_face": {"form": "in place of Al, 0.9 Å beneath the outermost plane of a face that ends in Al and Ni, though open to the vacuum", "r²SCAN": {"site_without_the_guest": {"neighbours": "7 Ni at a mean 2.48 Å and 5 Al at a mean 2.88 Å"}, "guest_to_neighbours_A": {"Ni": [2.38, 2.39, 2.47, 2.5, 2.56, 2.59, 2.59], "Al": [2.76, 2.76, 2.96, 2.96, 3.04]}, "largest_move_of_the_host_A": 0.09, "guest_Bader_charge_e": 0.36, "change_in_work_function_eV": 0.1, "segregation_energy_eV": -0.46}, "change_in_work_of_separation_eV_per_guest": {"r²SCAN": -0.31, "PBEsol": -0.26, "RPBE": -0.22}, "at_this_coverage": {"r²SCAN": {"J_m2": -0.06, "percent_of_the_clean_work": -1.6}}, "agreement": "The methods agree on the sign. In r²SCAN, PBEsol and RPBE it lowers the work of this parting, which may not be the easiest. They span 0.09 eV, or 29% of the largest."}, "with_the_guest_left_where_that_cut_finds_it": "the same form"}, "structure": {"about": "The lowest form at the boundary, relaxed in r²SCAN, in Å, from the guest outwards. The boundary is normal to z.", "cell": [[8.1, 4.96, 0.0], [-8.1, 4.96, 0.0], [0.0, 0.0, 25.951]], "atoms": "W 0.00 0.00 0.00; Ni 0.00 -2.46 -0.14; Ni 0.00 -0.78 -2.37; Ni -2.02 0.88 -1.18; Ni 2.02 0.88 -1.18; Ni 0.00 2.50 -0.12; Ni 2.08 -0.80 1.19; Ni -2.08 -0.80 1.19; Al 0.00 0.14 2.56; Al -2.04 -1.62 -1.22; Al 2.04 -1.62 -1.22; Al -2.03 1.71 1.19; Al 2.03 1.71 1.19; Al 0.00 1.69 -2.41; Ni 0.00 -2.29 2.39; Ni 0.00 2.61 2.39; Al -2.02 -3.25 1.16; Al 2.02 -3.25 1.16; Al -4.06 0.04 -0.14; Al 4.06 0.04 -0.14; Al 0.00 -3.27 -2.42; Al -2.02 0.05 -3.56; Al 2.02 0.05 -3.56; Al 2.03 3.35 -1.23; Al -2.03 3.35 -1.23; Ni 2.06 0.96 3.58; Ni -2.06 0.96 3.58; Al -2.02 -1.55 3.57; Al 2.03 -1.55 3.57; Ni -4.06 -2.41 -0.10; Ni 4.06 -2.41 -0.10; Al 4.06 0.12 2.48; Al -4.06 0.12 2.48; Ni -2.04 -2.44 -3.57; Ni 2.04 -2.44 -3.57; Ni 4.06 -0.80 -2.43; Ni -4.06 -0.80 -2.43; Ni 0.00 0.87 -4.73; Ni 0.00 4.16 -2.43; Ni -2.02 2.53 -3.59; Ni 2.02 2.53 -3.59; Ni 0.00 -0.74 4.78; Al 0.00 -4.96 -0.14; Al 0.00 -1.60 -4.73; Al -4.05 1.70 -2.40; Al 4.05 1.70 -2.40; Al 0.00 1.77 4.74; Ni -4.05 -2.33 2.42; Ni 4.05 -2.33 2.42; Al -2.02 3.41 3.56; Al 2.02 3.41 3.56; Al 0.00 -4.84 2.47; Al 0.00 -3.19 4.72; Al 0.00 3.36 -4.75; Ni 6.07 -0.76 1.17; Ni -6.08 -0.77 1.17; Al 2.03 0.11 5.91; Al -2.03 0.11 5.91; Ni 0.00 -4.09 -4.73; Ni -6.08 0.87 -1.20; Ni 6.08 0.87 -1.20; Ni -4.05 0.86 -4.73; Ni 4.05 0.86 -4.73; Ni 4.05 -0.73 4.76; Ni -4.05 -0.72 4.76; Ni -2.03 -0.75 -5.93; Ni 2.03 -0.75 -5.93; Ni 0.00 4.23 4.75; Al -4.05 -1.61 -4.75; Al 4.05 -1.61 -4.75; Al -2.02 1.72 -5.91; Al 2.02 1.72 -5.91; Al -4.06 1.77 4.74; Al 4.06 1.77 4.74; Ni -2.01 -2.38 5.92; Ni 2.02 -2.38 5.92; Ni -2.03 2.59 5.92; Ni 2.03 2.59 5.92; Al -2.03 -3.24 -5.90; Al 2.03 -3.24 -5.90; Al 6.07 0.05 -3.57; Al -6.07 0.05 -3.57; Al 0.00 0.06 -7.08; Ni 6.08 0.95 3.53; Ni -6.08 0.95 3.53; Ni 0.00 0.91 7.07; Al 0.00 -1.56 7.10; Ni 0.00 -2.41 -7.07; Ni 0.00 2.55 -7.08; Al 0.00 3.40 7.08; Ni 0.00 -4.04 7.06; Al -4.05 0.06 -7.09; Al 4.05 0.06 -7.09; Ni -4.05 0.92 7.06; Ni 4.06 0.92 7.06; Al -4.04 -1.56 7.09; Al 4.05 -1.56 7.09; Al -6.08 0.11 5.90; Al 6.08 0.11 5.90; Ni -4.05 -2.41 -7.08; Ni 4.05 -2.41 -7.08; Ni -2.02 0.91 -8.23; Ni -6.07 -0.75 -5.93; Ni 6.07 -0.75 -5.93; Ni 2.03 0.91 -8.23; Ni 2.03 -0.72 8.27; Ni -2.03 -0.72 8.27; Al 0.00 -4.89 -7.09; Al 2.02 -1.59 -8.25; Al -2.02 -1.59 -8.25; Al -2.03 1.75 8.24; Al 2.03 1.75 8.24; Al 2.02 -3.21 8.24; Al -2.02 -3.21 8.24; Al -2.03 3.37 -8.25; Al 2.03 3.37 -8.25; Al 0.00 0.09 9.43; Ni 0.00 -0.77 -9.46; Al 0.00 1.72 -9.43; Ni 0.00 -2.39 9.42; Ni 0.00 2.57 9.41; Al 0.00 -3.24 -9.42; Al -4.05 0.09 9.42; Al 4.05 0.09 9.42; Ni -6.07 0.91 -8.23; Ni 6.07 0.90 -8.23; Ni 6.08 -0.72 8.26; Ni -6.08 -0.72 8.26; Ni 4.05 -0.77 -9.46; Ni -4.05 -0.77 -9.46; Ni 0.00 4.19 -9.46; Al -4.05 1.72 -9.43; Al 4.05 1.72 -9.43; Ni -4.05 -2.38 9.41; Ni 4.05 -2.39 9.41; Al 0.00 -4.87 9.42; Al -2.02 0.07 -10.50; Al 2.03 0.07 -10.50; Ni -2.03 0.92 10.56; Ni 2.03 0.92 10.56; Al 2.03 -1.58 10.59; Al -2.03 -1.58 10.59; Ni -2.02 -2.45 -10.55; Ni 2.03 -2.45 -10.55; Ni -2.02 2.51 -10.55; Ni 2.03 2.51 -10.55; Al -2.02 3.39 10.58; Al 2.02 3.39 10.58; Ni 0.00 -0.76 11.79; Ni 0.00 0.91 -11.81; Al 0.00 1.73 11.76; Al 0.00 -1.58 -11.81; Al -6.07 0.07 -10.50; Al 6.08 0.07 -10.50; Al 0.00 -3.23 11.76; Ni -6.08 0.92 10.56; Ni 6.08 0.92 10.56; Al 0.00 3.38 -11.81; Ni 0.00 -4.05 -11.81; Ni -4.05 -0.76 11.79; Ni 4.05 -0.76 11.79; Ni -4.05 0.91 -11.81; Ni 0.00 4.20 11.79; Ni 4.05 0.91 -11.81; Al 4.05 1.73 11.76; Al -4.05 1.73 11.76; Al -4.05 -1.58 -11.81; Al 4.05 -1.58 -11.81; Al -2.02 0.07 12.84; Al 2.03 0.07 12.84; Ni -2.02 -2.45 12.88; Ni 2.03 -2.45 12.88; Ni -2.02 2.51 12.88; Ni 2.03 2.51 12.88; Al -6.07 0.07 12.84; Al 6.08 0.07 12.84"}, "run_times": ["relaxations with the learned potential PET-MAD, which propose the guest's sites, 3 runs (128 to 176 atoms): 70 to 290 s each on 16 vCPUs (AMD EPYC).", "r²SCAN relaxation, 9 runs (128 to 176 atoms): 86 to 405 s each on 8 vCPUs (AMD EPYC, Intel Xeon).", "r²SCAN single point, with a search for lower electronic states, in the DFT code, 8 runs (128 to 176 atoms): 30 to 73 s each on one H200.", "PBEsol stresses of the perfect crystal, for its lattice, in the DFT code (2 atoms): 5 s on 16 vCPUs (AMD EPYC).", "PBEsol single point, with a search for lower electronic states, in the DFT code (128 atoms): 26 s on one H100.", "PBEsol single point, with a search for lower electronic states, in the DFT code, 3 runs (128 to 176 atoms): 56 to 456 s each on 16 vCPUs (AMD EPYC).", "RPBE stresses of the perfect crystal, for its lattice, in the DFT code (2 atoms): 7 s on 16 vCPUs (AMD EPYC).", "RPBE single point, with a search for lower electronic states, in the DFT code (128 atoms): 23 s on one H100.", "RPBE single point, with a search for lower electronic states, in the DFT code, 3 runs (128 to 176 atoms): 88 to 394 s each on 16 vCPUs (AMD EPYC).", "r²SCAN single point, with a search for lower electronic states, in the DFT code (176 atoms): 50 s on one H100.", "PBEsol single point, with a search for lower electronic states, in the DFT code, 2 runs (176 atoms): 21 to 31 s each on one H200.", "RPBE single point, with a search for lower electronic states, in the DFT code, 2 runs (176 atoms): 21 to 27 s each on one H200.", "r²SCAN relaxation, 3 runs (176 atoms): 13 to 16 s each on one H200."]}